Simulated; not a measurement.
{"subject": "2H-MoSe₂ with Sb on 6.25% of the Se sites (2.0×10²¹ cm⁻³)", "series": ["Dopants on 6.25% of the Se sites of 2H-MoSe₂ (2.0×10²¹ cm⁻³)", "Sb on Se in 2H-MoSe₂"], "host": {"name": "2H-MoSe₂", "space_group": "P6_3/mmc", "conventional_vectors_ang": {"a": [3.305, 0.0, 0.0], "b": [-1.653, 2.863, 0.0], "c": [0.0, 0.0, 13.093]}, "about": "Its lattice was relaxed beforehand in our DFT code, with r²SCAN+rVV10. It's the bulk layered crystal, and not a monolayer. Where the cell has several layers, only one holds a dopant.", "conduction_edge_at": "0.54 of the way from Γ to K", "valence_edge_at": "Γ"}, "cell": {"about": "One neutral dopant in a periodic cell with the undoped lattice, so the dopants form an ordered array, all of them substitutional, with no pairs, clusters or compensating defects. It doesn't show whether so much can be dissolved, or how much of it would be active in a real sample. In particular, one neutral dopant can't form a negative DX centre by taking another's electron.", "formula": "Mo8Se15Sb", "nearest_dopants_apart_ang": 6.6, "vectors_ang": [[3.305, -5.725, 0.0], [-6.611, 0.0, 0.0], [0.0, 0.0, -13.093]]}, "structure": {"method": "r²SCAN+rVV10 in VASP 6.6.1 (our patched build), on a k-mesh of 4×4×4, shifted off Γ, with our own optimiser. PBEsol first relaxed 6 starts with no symmetry in a cell of 72 atoms: the dopant on its site, with its neighbours moved out or in, with a bond broken in either of two ways, and shaken. r²SCAN+rVV10 then relaxed the lowest few there, each with the symmetry that it nearly had, and the best once more with no symmetry and a bond stretched. The lowest, and up to three others that might be lower at this concentration, were then relaxed in this cell. A form with less symmetry is taken only if it's lower by about 0.03 eV. In r²SCAN+rVV10, a dopant whose valence differs from the replaced atom's began with a moment, and unless one is given lost it, or was lower without it. A hybrid's own relaxation, which wasn't run, might trap a carrier that this leaves free. On a k-mesh of 6×6×6, shifted off Γ, the best form's forces were large, so it was relaxed again there.", "site": "Se site, beside 3 Mo", "point_group": "3m", "keeps_the_site's_symmetry": true, "dopant's_move_ang": 0.27, "bonds_ang": ["Mo 2.750", "Mo 2.750", "Mo 2.750"], "moment_bohr_magnetons": 0.65, "the_replaced_atom's_bonds_ang": ["Mo 2.530", "Mo 2.530", "Mo 2.530"], "atoms_near_the_dopant_ang": ["Sb 0.000 0.000 0.000", "Mo 1.648 -0.952 1.985", "Mo -1.648 -0.952 1.985", "Mo 0.000 1.903 1.985"]}, "lattice_strain": {"method": "r²SCAN+rVV10 in VASP 6.6.1 (our patched build): the doped cell's stress, less the undoped cell's and corrected for the plane waves' cutoff and the forces left on its atoms, over the host's stiffness. This is the strain that would free the cell, to first order, averaged over the dopant's orientations. It includes the free carriers' own effect. The bands below are at the undoped lattice, and the gap's further change is the undoped host's under this strain, in r²SCAN+rVV10.", "known_error": "Against measured lattices, for 17 dopants in Si, Ge, diamond, GaAs, GaSb and two oxides, the median error in the strain over the dopants' density was 0.25 Å³, or 9%, with every sign right, which passed our check. In those oxides, Nb's in SrTiO₃ was 1% too large, and Sn's in In₂O₃ 37% too small. It has no layered host. ", "mean_linear_strain_percent": 0.316, "by_axis_percent": {"across c": 0.302, "along c": 0.344}, "linear_strain_over_the_dopants'_density_ang3": 1.57, "gap's_further_change_eV": 0.012}, "bands": {"method": "Each method is a self-consistent run in VASP 6.6.1 (our patched build) on the structure above, with a Gaussian smearing of 0.08 eV and no spin–orbit coupling. Our own script unfolds its orbitals by projecting them on the host's Bloch states. A doped cell's band edge is where most of the weight of the host's edge state has gone, so the dopant's own states may lie in the gap beyond it. Where the dopant splits degenerate states, an edge or valley is the mean of those that fold onto one k-point of the cell. Changes are from the same cell with no dopant, and an edge's own shift is against the mean potential at the cores of the host's atoms beyond the dopant's neighbours. A share on an atom is that of the weight within all the atoms' spheres. Carriers count as free where over half of their orbital (or 35%, if that gives a whole number of them) lies on the host's few states nearest the edge, or nearly all on its nearest dozen, and the edge itself holds some. Two filled orbitals that share one such state evenly count as one. The plane waves reach 330 eV, with the PAW files Mo_sv, Sb_GW and Se_GW. The undoped host's Fermi surface for that many carriers comes from fine k-meshes of its primitive cell, in the same method, at 0 K, and gives the rigid bands' values. The unfolded band's shift and slope at 4 pairs of k-points then give the values with the dopant, and those with the same carriers in a uniform background in its place. Those points lie away from the array's Bragg planes, on HSE06's surface for the nearest of 0.5, 1, 2 or 3 carriers in the cell. An ordered array also slows an orbital just by mixing in the host's states that it folds nearby, as a random alloy wouldn't. So the slope is divided by that which the same mixture of up to 14 of the nearest would have in the rigid bands. The Fermi level and the edges keep the array's repulsion between those states, except among nearly level ones, whose mean is taken. The optical mass is ne²/ε₀ωp², with ωp unscreened, so a measured plasma edge lies lower by about √ε∞. It has no enhancement by phonons. None of these functionals has the carriers' dynamical screening, which narrows a real doped crystal's gap, and only the hybrid has part of their exchange.", "known_error": "The masses missed our check against measured plasma energies: for 10 pairs of host and dopant, HSE06's median error was 32%, and the meta-GGAs' 19 to 34%. In HSE06, Mo in In₂O₃ got no mass, and counts as a miss. P in Ge was within 1%, Sn in In₂O₃ about 10% too light, C in GaAs 45% too heavy, and Nb in SrTiO₃ 65% too light. Two labs' masses for Al in ZnO themselves differ by a factor of 1.8. The rise of the absorption edge, or of the Fermi level over the valence edge, missed our check: for 10 donors in oxides and GaN, HSE06's was always above the measured one, by a median of 0.24 eV, or 82%, and the meta-GGAs' by 0.23 to 0.29 eV. It had the right order in 39 of the 41 pairs of one lab's samples that differ by over 0.05 eV. The gap's narrowing by carriers missed our check: for Si in β-Ga₂O₃ and Zn in GaAs, HSE06 gave only about 12% of that inferred from measurements, and the meta-GGAs about 5%. In our tests on F in ZnO and Al in Si, a cutoff of 620 eV with finer grids moved the meta-GGAs' change of gap, Fermi level and mass by at most 1%. For Al in 54 atoms of Si, a finer k-mesh moved HSE06's by 3%, 1% and under 1%. The array's shape matters. For 147 dopants in two shapes of cell, scaled to one concentration, r²SCAN's change of gap differed by a median of 0.012 eV (28% of it), and for one in ten by over 0.04 eV, or more than its own size. Between two shapes of cell, for 120 donors and acceptors in r²SCAN, the dopant's effect on the Fermi level differed by a median of 0.006 eV (2% of its depth), and for one in ten by over 0.04 eV (9%). Its effect on the mass differed by under 4% of the mass for nine in ten. ", "HSE06, a screened hybrid": {"k_mesh": "3×3×3, through Γ", "spin": "It was started with a moment, and the array's moments are all parallel. An edge's level is the two spins' mean.", "outcome": "Each dopant gives 1 free hole to the host's valence band, or 2.0×10²¹ cm⁻³.", "moment_bohr_magnetons": {"in_the_dopant's_sphere": 0.12, "in_its_neighbours'": 0.34}, "undoped_gap_eV": 1.388, "gap_change_eV": -0.152, "conduction_edge": {"shift_eV": 0.029, "weight_kept_percent": 96, "on_the_dopant_percent": 2.8, "split_in_the_minority_spin_between": [{"shift_eV": 0.045, "weight_percent": 84}, {"shift_eV": 0.209, "weight_percent": 8}], "minority_spin_over_majority_eV": 0.066}, "valence_edge": {"shift_eV": 0.181, "weight_kept_percent": 94, "on_the_dopant_percent": 7.1, "minority_spin_over_majority_eV": 0.032}, "next_valleys": [{"band": "conduction", "at": "0.25 of the way from K to H", "from_the_edge_when_undoped_eV": 0.171, "change_eV": 0.087}, {"band": "valence", "at": "K", "from_the_edge_when_undoped_eV": 0.274, "change_eV": null}], "free_holes": {"undoped_in_a_uniform_background": {"gap_change_eV": -0.051, "fermi_level_below_the_valence_edge_eV": 0.482, "optical_mass_in_electron_masses": 0.935, "unscreened_plasma_energy_eV": 1.72}, "undoped_with_rigid_bands": {"fermi_level_below_the_valence_edge_eV": 0.461, "optical_mass_in_electron_masses": 0.967, "optical_mass_by_axis": {"across c": 0.814, "along c": 1.55}, "unscreened_plasma_energy_eV": 1.7, "states_at_the_fermi_level_per_eV_cm3": 1.3e+22}}, "notes": ["We couldn't follow the unfolded band at the sampled k-points, where the dopant mixes strongly with it or another band crosses it, so it's given no Fermi level or mass."]}, "r²SCAN, a meta-GGA": {"k_mesh": "6×6×6, shifted off Γ", "spin": "It was started with a moment, and the array's moments are all parallel. An edge's level is the two spins' mean.", "outcome": "Each dopant gives 1 free hole to the host's valence band, or 2.0×10²¹ cm⁻³.", "moment_bohr_magnetons": {"cell": 0.67, "in_the_dopant's_sphere": 0.1, "in_its_neighbours'": 0.26}, "undoped_gap_eV": 0.998, "gap_change_eV": -0.102, "conduction_edge": {"shift_eV": 0.035, "weight_kept_percent": 95, "on_the_dopant_percent": 2.2, "split_in_the_minority_spin_between": [{"shift_eV": 0.038, "weight_percent": 86}, {"shift_eV": 0.178, "weight_percent": 8}], "minority_spin_over_majority_eV": 0.032}, "valence_edge": {"shift_eV": 0.138, "weight_kept_percent": 94, "on_the_dopant_percent": 6.7, "minority_spin_over_majority_eV": 0.038}, "next_valleys": [{"band": "conduction", "at": "0.25 of the way from K to H", "from_the_edge_when_undoped_eV": 0.179, "change_eV": 0.067}, {"band": "valence", "at": "K", "from_the_edge_when_undoped_eV": 0.323, "change_eV": null}], "free_holes": {"undoped_in_a_uniform_background": {"gap_change_eV": 0.016, "fermi_level_below_the_valence_edge_eV": 0.464, "optical_mass_in_electron_masses": 1.07, "unscreened_plasma_energy_eV": 1.61}, "undoped_with_rigid_bands": {"fermi_level_below_the_valence_edge_eV": 0.466, "optical_mass_in_electron_masses": 1.04, "optical_mass_by_axis": {"across c": 0.903, "along c": 1.51}, "unscreened_plasma_energy_eV": 1.63, "states_at_the_fermi_level_per_eV_cm3": 1.3e+22}, "rigid_bands'_change_with_spin_orbit_coupling": {"fermi_level's_depth_eV": -0.015, "optical_mass_percent": 5}}, "notes": ["We couldn't follow the unfolded band at the sampled k-points, where the dopant mixes strongly with it or another band crosses it, so it's given no Fermi level or mass."]}, "TASK, a meta-GGA made for band gaps": {"k_mesh": "6×6×6, shifted off Γ", "spin": "It was started with a moment, and the array's moments are all parallel. An edge's level is the two spins' mean.", "outcome": "Each dopant gives 1 free hole to the host's valence band, or 2.0×10²¹ cm⁻³.", "moment_bohr_magnetons": {"cell": 0.79, "in_the_dopant's_sphere": 0.11, "in_its_neighbours'": 0.32}, "undoped_gap_eV": 1.223, "gap_change_eV": -0.122, "conduction_edge": {"shift_eV": 0.026, "weight_kept_percent": 94, "on_the_dopant_percent": 1.9, "minority_spin_over_majority_eV": 0.048}, "valence_edge": {"shift_eV": 0.148, "weight_kept_percent": 94, "on_the_dopant_percent": 6.3, "minority_spin_over_majority_eV": 0.063}, "next_valleys": [{"band": "conduction", "at": "0.25 of the way from K to H", "from_the_edge_when_undoped_eV": 0.032, "change_eV": 0.083}, {"band": "valence", "at": "K", "from_the_edge_when_undoped_eV": 0.33, "change_eV": null}], "free_holes": {"undoped_in_a_uniform_background": {"gap_change_eV": 0.012, "fermi_level_below_the_valence_edge_eV": 0.479, "optical_mass_in_electron_masses": 1.03, "unscreened_plasma_energy_eV": 1.65}, "undoped_with_rigid_bands": {"fermi_level_below_the_valence_edge_eV": 0.478, "optical_mass_in_electron_masses": 1.01, "optical_mass_by_axis": {"across c": 0.855, "along c": 1.58}, "unscreened_plasma_energy_eV": 1.66, "states_at_the_fermi_level_per_eV_cm3": 1.4e+22}}, "notes": ["We couldn't follow the unfolded band at the sampled k-points, where the dopant mixes strongly with it or another band crosses it, so it's given no Fermi level or mass."]}, "LAK, a meta-GGA made for gaps and bonding": {"k_mesh": "6×6×6, shifted off Γ", "spin": "It was started with a moment, and the array's moments are all parallel. An edge's level is the two spins' mean.", "outcome": "Each dopant gives 1 free hole to the host's valence band, or 2.0×10²¹ cm⁻³.", "moment_bohr_magnetons": {"cell": 0.79, "in_the_dopant's_sphere": 0.11, "in_its_neighbours'": 0.3}, "undoped_gap_eV": 1.062, "gap_change_eV": -0.115, "conduction_edge": {"shift_eV": 0.038, "weight_kept_percent": 95, "on_the_dopant_percent": 2.1, "split_in_the_minority_spin_between": [{"shift_eV": 0.047, "weight_percent": 86}, {"shift_eV": 0.193, "weight_percent": 9}], "minority_spin_over_majority_eV": 0.045}, "valence_edge": {"shift_eV": 0.154, "weight_kept_percent": 93, "on_the_dopant_percent": 7.5, "minority_spin_over_majority_eV": 0.046}, "next_valleys": [{"band": "conduction", "at": "0.25 of the way from K to H", "from_the_edge_when_undoped_eV": 0.172, "change_eV": 0.067}, {"band": "valence", "at": "K", "from_the_edge_when_undoped_eV": 0.315, "change_eV": null}], "free_holes": {"undoped_in_a_uniform_background": {"gap_change_eV": 0.002, "fermi_level_below_the_valence_edge_eV": 0.471, "optical_mass_in_electron_masses": 1.07, "unscreened_plasma_energy_eV": 1.62}, "undoped_with_rigid_bands": {"fermi_level_below_the_valence_edge_eV": 0.464, "optical_mass_in_electron_masses": 1.05, "optical_mass_by_axis": {"across c": 0.9, "along c": 1.55}, "unscreened_plasma_energy_eV": 1.63, "states_at_the_fermi_level_per_eV_cm3": 1.3e+22}}, "notes": ["We couldn't follow the unfolded band at the sampled k-points, where the dopant mixes strongly with it or another band crosses it, so it's given no Fermi level or mass."]}}, "run_times": ["PBEsol relaxation of a doped cell in VASP, 6 runs (72 atoms): 471 to 1,016 s each on 8 vCPUs (AMD EPYC, Intel Xeon).", "r²SCAN+rVV10 relaxation of a doped cell in VASP, 3 runs (24 to 72 atoms): 555 to 2,848 s each on 32 vCPUs (AMD EPYC).", "r²SCAN+rVV10 relaxation of a doped cell in VASP (24 atoms): 411 s on 8 vCPUs (AMD EPYC).", "r²SCAN bands of the doped cell in VASP (24 atoms): 355 s on 16 vCPUs (AMD EPYC).", "r²SCAN+rVV10 relaxation of a doped cell in VASP (24 atoms): 384 s on 16 vCPUs (AMD EPYC).", "r²SCAN+rVV10 stress of the doped cell in VASP, 2 runs (24 atoms): 663 to 1,123 s each on 16 vCPUs (AMD EPYC, Intel Xeon).", "r²SCAN+rVV10 stress of the undoped cell in VASP (24 atoms): 398 s on 16 vCPUs (Intel Xeon).", "r²SCAN bands of the doped cell in VASP (24 atoms): 425 s on 32 vCPUs (AMD EPYC).", "r²SCAN bands of the undoped cell in VASP (24 atoms): 236 s on 16 vCPUs (Intel Xeon).", "r²SCAN bands of the undoped cell with carriers in a uniform background in VASP (24 atoms): 290 s on 16 vCPUs (AMD EPYC).", "TASK bands of the doped cell in VASP (24 atoms): 405 s on 32 vCPUs (AMD EPYC).", "TASK bands of the undoped cell in VASP (24 atoms): 282 s on 16 vCPUs (AMD EPYC).", "TASK bands of the undoped cell with carriers in a uniform background in VASP (24 atoms): 294 s on 16 vCPUs (AMD EPYC).", "LAK bands of the doped cell in VASP (24 atoms): 616 s on 32 vCPUs (Intel Xeon).", "LAK bands of the undoped cell in VASP (24 atoms): 265 s on 16 vCPUs (AMD EPYC).", "LAK bands of the undoped cell with carriers in a uniform background in VASP (24 atoms): 400 s on 16 vCPUs (AMD EPYC).", "HSE06 bands of the doped cell in VASP (24 atoms): 6,021 s on 32 vCPUs (AMD EPYC).", "HSE06 bands of the undoped cell in VASP (24 atoms): 3,048 s on 32 vCPUs (AMD EPYC).", "HSE06 bands of the undoped cell with carriers in a uniform background in VASP (24 atoms): 2,739 s on 32 vCPUs (AMD EPYC)."]}